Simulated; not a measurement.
{"formula": "Co2FeSi", "space_group": "Fm-3m", "property": "surface energy and work function", "of": {"face": "(1 1 1)", "terminations": ["Co, with Si at 0.81 Å beneath it as cut", "Fe, with Co at 0.81 Å beneath it as cut"]}, "method": {"name": "r²SCAN on a slab", "program": "dft", "known_error": "In our r²SCAN tests on four faces of Fe and Ni, work functions were 0.25 to 1.0 eV too low, and Fe's mean surface energy matched measurement; other magnets' are untested."}, "notes": ["The slab was started in the crystal's magnetic order, and no other was tried at the face.", "The surface stress is rough: in our test on one face of a metal, it went from 0.8 to 1.9 N/m with the mesh and the thickness.", "The moments are sizes, for each element's outermost atoms, however deep those lie. Each is within a sphere whose radius is about 0.4 of its atom's shortest bond, so a change in that bond at the face changes the value by that alone.", "The cut breaks 29.5 Co–Fe (2.43 Å), 22.1 Co–Co (2.80 Å), 22.1 Fe–Si (2.80 Å) and 14.7 Co–Si (2.43 Å) bonds per nm², for the two new faces together.", "The slab's two sides differ, so its energy and stress are their means, and any pair of numbers is in the order of the terminations.", "The slab is bare and stoichiometric. A learned potential (PET-OMat) chose its cut and starting positions, from which r²SCAN relaxed it, with its middle held. A reconstruction may have been missed, and no other thickness was tried.", "The remaining notes are on the crystal's structure and ground state.", "r²SCAN can give a metal moments that are too large, or that the real one lacks, and can choose the wrong order."], "values": {"mean_surface_energy_J_per_m2": 2.68, "work_function_eV": [3.93, 3.91], "mean_tensile_surface_stress_averaged_over_directions_N_per_m": 3.5, "outer_atoms_move_out_from_slab_middle_A": [{"Co": -0.18}, {"Fe": -0.12}], "moment_within_spheres_of_topmost_atoms_μB": [{"Co": 1.45, "Fe": 2.96}, {"Co": 1.35, "Fe": 3.13}], "their_moment_within_spheres_in_the_crystal_μB": [{"Co": 1.54, "Fe": 3.1}, {"Co": 1.54, "Fe": 3.1}]}, "structure": {"cell": {"a": 5.6}, "sites": [["Co", "8c", 0.25, 0.25, 0.25], ["Fe", "4a", 0, 0, 0], ["Si", "4b", 0.5, 0.5, 0.5]], "relaxed_in": "r²SCAN", "starting_structure": "a calculated one from the Materials Project", "slab": {"atoms": 16, "thickness_A": 12.9, "surface_cell": {"a": 3.96, "b": 3.96, "gamma": 120.0}}}, "ground_state": {"method": "r²SCAN", "program": "dft", "energy_above_hull_meV_per_atom": 0, "magnetic_order": "ferromagnetic"}, "notes_on_the_results": {"notes": ["Another cut of this face gives 2.86 J/m²."]}, "run_times": {"this_property": ["The learned potential PET-OMat, first guess at the structure, which DFT may not use (4 atoms): 7 s on 4 vCPUs (Intel Xeon).", "The learned potential PET-OMat, screening and relaxations of candidate slabs, 3 runs (at most 96 atoms): from 22 s (1 face) to 52 s (7 faces) on 16 vCPUs (Intel Xeon), summing to 96 s.", "r²SCAN relaxation in a fixed cell, 5 runs (spin-polarised, cell with vacuum): from 52 s (16 atoms, 100 k-points, 4 steps) to 5.9 min (32 atoms, 60 k-points, 5 steps) on 16 vCPUs (AMD EPYC), summing to 16 min.", "r²SCAN single point, 7 runs (spin-polarised): from 36 s (16 atoms, 196 k-points, cell with vacuum) to 7.1 min (32 atoms, 112 k-points, cell with vacuum) on 16 vCPUs, summing to 17 min.", "r²SCAN single point, 3 runs (4 atoms, spin-polarised): from 61 s (4,116 k-points) to 2.1 min (4,620 k-points) on 4 vCPUs (AMD EPYC), summing to 4.3 min.", "Together these used 9.5 vCPU-hours.", "These runs were for 5 cuts of its faces together."]}}